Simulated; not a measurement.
{"formula": "BaSnP2Se8", "space_group": "P-3", "property": "spin–orbit splittings at the band edges", "method": {"name": "r²SCAN with spin–orbit coupling", "program": "dft", "known_error": "In our tests on 11 semiconductors with no atom heavier than tellurium, r²SCAN's split-off energies were typically 5% under the measured ones (in Carrier and Wei, arXiv:cond-mat/0403409), while its gaps are usually too narrow, and its spin splittings have had only one test against measurement (Sakano et al., arXiv:1205.3005)."}, "notes": ["The bands, and so the gap, were made self-consistent with spin–orbit coupling, with no atom moved.", "The crystal has an inversion, which with time reversal keeps every level twofold, so no band's spins are split.", "Coordinates of k are in the reciprocal axes of the conventional cell."], "caution": "The crystal's structure or ground state is in some doubt; see the notes after the results.", "structure": {"cell": {"a": 6.276, "c": 9.276}, "sites": [["Ba", "1a", 0, 0, 0], ["Sn", "1b", 0, 0, 0.5], ["P", "2d", "1/3", "2/3", 0.252], ["Se", "2d", "1/3", "2/3", 0.0204], ["Se", "6g", 0.0174, 0.3478, 0.6835]], "relaxed_in": "r²SCAN+rVV10", "starting_structure": "a calculated one from the Alexandria database"}, "values": {"r²SCAN_gap_without_the_coupling_eV": 0.29, "r²SCAN_gap_with_the_coupling_eV": 0.29, "valence_top_at": "near k = (0.65, −0.33, 0.4)", "conduction_bottom_at": "Γ", "valence_spin_splitting_meV": 0, "valence_spin_splitting_coefficient_α_eV_Å": 0, "conduction_spin_splitting_meV": 0, "conduction_spin_splitting_coefficient_α_eV_Å": 0}, "ground_state": {"method": "r²SCAN+rVV10", "program": "dft", "energy_above_hull_meV_per_atom": 84, "magnetic_order": "none"}, "notes_on_the_results": {"notes": ["Without the coupling, neither edge is a threefold level that lies clear of the other bands, so no split-off energy is given.", "The remaining notes are on the crystal's structure and ground state.", "In r²SCAN+rVV10, a gap as narrow as this crystal's is often half the real one, or less."]}, "run_times": {"this_property": ["r²SCAN single point, 2 runs (12 atoms): 9 s (36 k-points) and 17 s (150 k-points) on 4 vCPUs (AMD EPYC).", "r²SCAN single point with band energies (12 atoms, 81 k-points, bands at 89 k-points): 11 s on 16 vCPUs (AMD EPYC).", "r²SCAN single point with band energies (12 atoms, 81 k-points, bands at 10 k-points): 14 s on 4 vCPUs (AMD EPYC).", "r²SCAN+SOC single point with band energies (12 atoms, 48 k-points, with a search for the band edges over many further k-points): 25 s on 16 vCPUs (AMD EPYC).", "Together these used 12 vCPU-minutes."]}}